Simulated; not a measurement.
{"material": "amorphous Al₇₉Si₁₂B₉ oxide", "family": "silicate glasses and oxynitrides", "design": {"base": "Al", "second": "Si", "second_percent": 12, "third": "B", "third_percent": 9, "fourth": null, "fourth_percent": 0, "nitrogen": 0}, "nominal_atomic_percent": {"Al": 30.86, "B": 3.52, "O": 60.94, "Si": 4.69}, "method": "One cell of this glass, which learned potentials quenched from the melt and DFT then relaxed. One cell's values scatter about the glass's. Springs kept the hot anions from pairing. So fast a quench leaves more disorder than a real glass has, and the composition may really crystallise or unmix. VASP then calculated the cells in r²SCAN+rVV10 at one k-point, without spin. A cell counts as relaxed if no force is over 0.15 eV/Å. A learned potential proposes how the ions follow a strain or a field, and directions in which it slides are pinned. That can leave one cell's modulus a fifth too high. The moduli are Voigt's averages, an upper bound. Neighbours are counted within 1.32 times the cation's usual distance to its three nearest anions, and their means are over the cations. The mean bond length averages each kind of bond's median. The formation energy is from the elements' crystals and molecules, whose runs had their own cutoff and k-meshes, with no correction. The electrons' responses are plain r²SCAN's. The spectrum is of independent electrons on a finer mesh, with the empty bands raised by HSE06's shift. Tauc's line is fitted where α is 30,000 to 200,000 per cm, and no gap is given where it ends well below the cells' lowest transitions. The index is at 633 nm, from ε∞ in a finite field, with that spectrum's dispersion.", "check_against_measurements": {"summary": "Against measurements on dense films and bulk glasses of oxides and oxynitrides, this method's mean error, and its root-mean-square error in a change, were: density 1% low and 5% (45 cases); Young's modulus 18% low and 21% (29 cases); index 1% high and 3% (34 cases); dielectric constant κ 3% low and 37% (76 cases); Tauc gap 13% low and 23% (31 cases, and 1 with no value). Over amorphous materials of all sorts, they were 1% high and 2% for 50 bond lengths, and 1% high and 13% for 53 coordination numbers. No formation energy or thermal conductivity was compared.", "properties": {"density": {"bar": "met", "least_change_taken_as_resolved": "12%"}, "Young's modulus": {"bar": "missed, with an error in a change of 21% (23% among films), against a bar of 11% and 64% for predicting no change", "least_change_taken_as_resolved": "26%"}, "refractive index": {"bar": "missed, with an error in a change of 4.1% among films, against a bar of 3.5% and 19% for predicting no change", "least_change_taken_as_resolved": "7%"}, "dielectric constant κ": {"bar": "missed, with an error in a change of 37% (45% among films), against a bar of 15% and 90% for predicting no change", "least_change_taken_as_resolved": "45%"}, "Tauc gap": {"bar": "missed, with an error in a change of 23%, against a bar of 9% and 39% for predicting no change", "least_change_taken_as_resolved": "26%"}, "mean bond length": {"bar": "missed, with an error in a change of 2.7% among films, against a bar of 2% and 22% for predicting no change", "least_change_taken_as_resolved": "4%"}, "mean coordination number": {"bar": "missed, with an error in a change of 13% (15% among films), against a bar of 10% and 69% for predicting no change", "least_change_taken_as_resolved": "17%"}}}, "atoms_in_the_cell": {"Al": 30, "B": 4, "O": 61, "Si": 5}, "density_g_per_cm3": 3.091, "youngs_modulus_gpa": 118.967, "mean_coordination": 4.462, "mean_bond_length_angstrom": 1.772, "formation_energy_ev_per_atom": -3.109, "static_dielectric_constant": 8.496, "refractive_index": 1.661, "tauc_gap_ev": 5.762, "bulk_modulus_gpa": 77.73, "shear_modulus_gpa": 47.781, "electronic_dielectric_constant": 2.722, "hse06_gap_between_levels_at_gamma_ev": 5.787, "failures": [], "structure_from_the_learned_potential": {"cubic_cell_side_angstrom": 10.218, "positions_angstrom": {"Al": [[6.715, 8.799, 5.116], [3.308, 0.162, 3.899], [9.232, 8.169, 0.375], [4.384, 7.662, 7.299], [9.364, 5.006, 8.46], [5.14, 1.673, 9.048], [1.238, 5.186, 6.011], [1.227, 8.67, 8.108], [1.966, 1.819, 2.044], [7.161, 4.158, 3.413], [7.801, 5.117, 0.894], [3.119, 6.951, 4.336], [5.446, 0.387, 6.595], [5.143, 5.244, 5.582], [7.697, 1.702, 4.714], [0.023, 7.754, 4.889], [3.656, 7.323, 9.923], [3.946, 3.999, 0.449], [6.507, 7.157, 10.007], [6.46, 4.392, 8.551], [5.457, 1.91, 2.449], [7.797, 2.611, 0.317], [1.797, 8.475, 2.392], [0.034, 0.552, 4.057], [10.162, 0.784, 9.383], [3.886, 3.456, 7.253], [10.207, 3.696, 3.389], [3.874, 9.904, 1.261], [2.709, 3.055, 4.763], [8.214, 4.372, 6.027]], "B": [[1.573, 2.919, 10.196], [8.929, 8.762, 6.683], [7.196, 9.521, 8.462], [9.023, 1.753, 6.762]], "O": [[8.72, 3.645, 4.316], [8.944, 1.197, 0.44], [6.805, 4.987, 5.057], [0.037, 8.393, 6.761], [0.49, 2.043, 2.982], [2.236, 0.087, 2.136], [3.822, 0.242, 5.707], [3.953, 3.218, 9.105], [9.908, 4.719, 6.694], [6.266, 5.31, 10.048], [9.355, 1.092, 5.57], [4.123, 6.683, 5.886], [8.714, 4.079, 9.816], [9.6, 1.624, 7.961], [1.632, 0.564, 4.91], [2.352, 3.301, 1.069], [0.105, 4.796, 2.013], [5.419, 7.408, 1.225], [1.831, 0.05, 7.638], [7.779, 5.176, 7.647], [8.295, 6.679, 0.227], [4.282, 0.714, 10.211], [2.428, 4.92, 7.372], [0.361, 7.534, 1.414], [9.693, 6.458, 3.823], [6.216, 0.223, 8.3], [4.002, 3.953, 5.386], [7.932, 2.596, 6.47], [2.785, 7.818, 8.294], [4.841, 1.895, 7.282], [4.729, 0.276, 2.724], [8.416, 9.123, 1.569], [3.005, 8.393, 0.896], [8.234, 9.526, 7.526], [6.311, 8.041, 3.668], [5.575, 8.722, 6.515], [3.153, 2.052, 3.431], [3.093, 8.617, 3.758], [1.175, 3.787, 9.251], [6.953, 5.718, 2.479], [6.776, 1.245, 1.374], [1.322, 4.114, 4.563], [4.567, 6.089, 3.54], [0.528, 6.168, 8.809], [2.413, 2.407, 6.469], [1.977, 6.623, 2.886], [1.225, 1.619, 0.078], [3.042, 5.604, 9.99], [6.382, 2.569, 3.83], [0.104, 9.193, 9.445], [6.668, 0.353, 5.291], [1.547, 6.813, 5.424], [4.971, 3.362, 1.634], [5.098, 7.356, 8.887], [8.411, 8.289, 5.5], [7.356, 8.662, 9.476], [8.536, 0.803, 3.282], [7.84, 3.586, 1.809], [5.243, 4.689, 7.336], [0.378, 9.027, 3.69], [6.57, 2.74, 9.274]], "Si": [[1.856, 5.234, 8.868], [5.777, 6.855, 2.743], [0.416, 6.289, 2.515], [2.375, 0.785, 6.341], [8.136, 0.433, 1.734]]}}, "structure_relaxed_by_dft": {"cubic_cell_side_angstrom": 10.189, "positions_angstrom": {"Al": [[6.687, 8.766, 5.083], [3.293, 0.161, 3.893], [9.198, 8.156, 0.369], [4.371, 7.63, 7.285], [9.365, 4.994, 8.441], [5.117, 1.676, 9.014], [1.244, 5.17, 5.994], [1.231, 8.596, 8.11], [1.949, 1.83, 2.032], [7.13, 4.144, 3.401], [7.811, 5.088, 0.892], [3.104, 6.929, 4.32], [5.432, 0.377, 6.577], [5.124, 5.232, 5.563], [7.673, 1.702, 4.706], [0.014, 7.726, 4.879], [3.747, 7.295, 9.969], [3.939, 4.0, 0.451], [6.521, 7.117, 9.956], [6.453, 4.376, 8.521], [5.432, 1.905, 2.448], [7.784, 2.591, 0.312], [1.781, 8.452, 2.384], [0.027, 0.55, 4.048], [10.144, 0.776, 9.351], [3.87, 3.454, 7.231], [10.166, 3.689, 3.375], [3.825, 9.898, 1.246], [2.691, 3.035, 4.75], [8.194, 4.372, 6.011]], "B": [[1.56, 2.949, 10.164], [8.902, 8.737, 6.667], [7.185, 9.501, 8.45], [9.001, 1.754, 6.751]], "O": [[8.687, 3.629, 4.31], [8.917, 1.166, 0.434], [6.784, 4.986, 5.04], [0.04, 8.363, 6.747], [0.478, 2.039, 2.974], [2.204, 0.096, 2.122], [3.81, 0.234, 5.698], [3.932, 3.211, 9.08], [9.892, 4.7, 6.679], [6.267, 5.281, 10.022], [9.324, 1.086, 5.558], [4.106, 6.669, 5.859], [8.705, 4.052, 9.784], [9.585, 1.632, 7.947], [1.627, 0.577, 4.899], [2.346, 3.314, 1.073], [0.081, 4.782, 1.989], [5.361, 7.343, 1.177], [1.823, 0.019, 7.633], [7.772, 5.174, 7.629], [8.29, 6.649, 0.221], [4.243, 0.713, 10.157], [2.439, 4.915, 7.352], [0.356, 7.524, 1.409], [9.655, 6.428, 3.816], [6.186, 0.212, 8.289], [3.978, 3.946, 5.368], [7.901, 2.597, 6.459], [2.799, 7.758, 8.295], [4.834, 1.897, 7.249], [4.702, 0.272, 2.702], [8.381, 9.074, 1.591], [2.986, 8.373, 0.899], [8.212, 9.51, 7.506], [6.272, 8.031, 3.62], [5.566, 8.686, 6.493], [3.145, 2.041, 3.417], [3.076, 8.594, 3.746], [1.166, 3.842, 9.237], [6.935, 5.702, 2.459], [6.747, 1.238, 1.369], [1.31, 4.101, 4.546], [4.544, 6.059, 3.519], [0.54, 6.205, 8.768], [2.4, 2.401, 6.469], [1.967, 6.594, 2.876], [1.214, 1.644, 0.068], [3.07, 5.598, 9.98], [6.353, 2.561, 3.827], [0.105, 9.161, 9.428], [6.648, 0.348, 5.271], [1.541, 6.795, 5.407], [4.962, 3.363, 1.637], [5.128, 7.331, 8.845], [8.378, 8.254, 5.484], [7.366, 8.639, 9.467], [8.506, 0.803, 3.278], [7.827, 3.561, 1.81], [5.231, 4.682, 7.315], [0.371, 9.001, 3.682], [6.557, 2.724, 9.24]], "Si": [[1.882, 5.278, 8.843], [5.744, 6.824, 2.716], [0.406, 6.272, 2.5], [2.364, 0.774, 6.342], [8.101, 0.417, 1.735]]}}, "run_times": ["melt and quench on the learned potential PET-MAD-S 1.6 (with VASP's single points, to correct its pressure), 6 runs (97 to 102 atoms): 6,407 to 7,447 s each on 4 vCPUs (AMD EPYC).", "r²SCAN+rVV10 relaxation in VASP, 6 runs (97 to 102 atoms): 224 to 416 s each on 16 vCPUs (AMD EPYC).", "r²SCAN response to a field in VASP, 4 runs (97 to 100 atoms): 492 to 719 s each on 16 vCPUs (AMD EPYC).", "r²SCAN+rVV10 force constants in VASP, 4 runs (97 to 100 atoms): 397 to 549 s each on 16 vCPUs (AMD EPYC).", "r²SCAN+rVV10 elastic constants in VASP, 6 runs (97 to 102 atoms): 505 to 7,185 s each on 16 vCPUs (AMD EPYC, Intel Xeon).", "HSE06 levels in VASP, 4 runs (97 to 100 atoms): 76 to 114 s each on 16 vCPUs (AMD EPYC, Intel Xeon).", "r²SCAN optical spectrum in VASP, 4 runs (97 to 100 atoms): 295 to 844 s each on 16 vCPUs (AMD EPYC)."]}